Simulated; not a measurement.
{"formula": "MgGa2SnN4", "space_group": "I-42m", "property": "dielectric response", "method": {"name": "r²SCAN perturbation theory, at 0 K", "program": "dft", "known_error": "In our tests against measurements, in r²SCAN, electronic permittivities of main-group and closed-shell compounds were typically 4% too high (65 crystals), and static ones under 20 were 4% off (85, mostly measured at room temperature)."}, "notes": ["The indices and the reflectance, at normal incidence, hold well below the gap and above the vibrations, and the polarisability is by Clausius and Mossotti's relation. A single permittivity is a mean over directions, and the single index and the reflectance follow from the mean electronic permittivity. The principal indices are listed lowest first, and the birefringence is their spread.", "Tensors have x along a and y in the plane of a and b, and a Born tensor is that of the atom at its site's listed position, with a row for each direction of the field.", "The listed frequencies are harmonic, at Γ and transverse, with each degenerate set given once. Stability away from Γ wasn't calculated.", "The static permittivity is for a cell that keeps its shape, so it leaves out any part from a piezoelectric strain.", "The values leave out spin–orbit coupling.", "The remaining notes are on the crystal's structure and ground state.", "The gap in r²SCAN is typically 20 to 30% too narrow, by our tests."], "caution": "Some of these results are doubtful; see the notes after them.", "structure": {"cell": {"a": 4.642, "c": 9.333}, "sites": [["Mg", "2a", 0, 0, 0], ["Ga", "4d", 0, 0.5, 0.25], ["Sn", "2b", 0, 0, 0.5], ["N", "8i", 0.2499, 0.2499, 0.1336]], "relaxed_in": "r²SCAN", "starting_structure": "a calculated one from the Alexandria database"}, "values": {"static_permittivity": 10.1, "electronic_permittivity": 5.73, "ionic_permittivity": 4.36, "refractive_index": 2.39, "principal_refractive_indices": [2.381, 2.381, 2.417], "birefringence": 0.037, "reflectance_below_the_gap": 0.169, "electronic_polarisability_Å3_per_formula_unit": 14.7, "static_permittivity_tensor": [[10.1, 0, 0], [0, 10.1, 0], [0, 0, 10.1]], "electronic_permittivity_tensor": [[5.67, 0, 0], [0, 5.67, 0], [0, 0, 5.84]], "born_charges_e": [{"site": "Mg", "mean": 1.86, "tensor": [[1.9, 0, 0], [0, 1.9, 0], [0, 0, 1.79]]}, {"site": "Ga", "mean": 2.72, "tensor": [[2.81, -0.46, 0], [0.46, 2.81, 0], [0, 0, 2.55]]}, {"site": "Sn", "mean": 3.23, "tensor": [[2.98, 0, 0], [0, 2.98, 0], [0, 0, 3.73]]}, {"site": "N", "mean": -2.63, "tensor": [[-2.62, 0.3, 0.2], [0.3, -2.62, 0.2], [0.12, 0.12, -2.66]]}], "infrared_active_frequencies_cm-1": [177, 224, 251, 332, 362, 521, 534, 549, 620, 655], "permittivity_that_each_adds": [0.0, 0.06, 0.05, 0.0, 0.04, 2.68, 1.25, 0.04, 0.15, 0.08], "other_optical_frequencies_cm-1": [202, 561, 599, 612, 668], "highest_polar_longitudinal_frequency_cm-1": 720}, "ground_state": {"method": "r²SCAN", "program": "dft", "energy_above_hull_meV_per_atom": 44, "magnetic_order": "none"}, "notes_on_the_results": {"notes": ["The k-mesh may be coarse for the vibrations. It wasn't refined further, since a small error in their forces would change the static permittivity by under 4%.", "Of the 4.36 that the ions add to the mean permittivity, 2.68 comes from the vibration at 521 cm⁻¹ (kinetic energy 83% N and 11% Ga) and 1.25 from that at 534 cm⁻¹ (75% N and 18% Mg). The polar vibrations' mean frequency, weighted by what each adds and taken over inverse squares, is 516 cm⁻¹. That leaves out those under 251 cm⁻¹, which together add only 0.06.", "The lowest optical vibration's kinetic energy is 46% Sn and 46% Ga, and the highest one's 100% N."]}, "run_times": {"this_property": ["r²SCAN DFPT Γ-point phonons, permittivity and Born charges with their ground state (8 atoms, 128 k-points, further k-points of its own for the field's response): 4 s on one H100 GPU."]}}